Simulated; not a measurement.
{"formula": "Y6Si2SeS3", "space_group": "C2/m", "property": "Bader charges", "method": {"name": "r²SCAN, with Bader's analysis of the density", "program": "our DFT code", "known_error": "In our tests on over 100 crystals, our DFT code's and VASP's mean charges of an element differed by 0.01 e in the median, and by about 0.3 e at most, in perchlorates, where our DFT code's match a calculation with all the electrons."}, "notes": ["Sites are numbered by element in the order of the structure's list, and are given only where an element's atoms differ by 0.05 e or more.", "A Bader charge is not an oxidation state: in a salt it's usually smaller, and in an alloy it also counts how the atoms share the space.", "Our own script averages the atoms' charges, and gives any maximum of the density on a bond between two like atoms of a non-metal or metalloid to those atoms.", "Electrons between the atoms, as in an electride, count as an atom's unless the density has a maximum there."], "structure": {"cell": {"a": 17.52, "b": 4.025, "c": 8.07, "beta": 102.86}, "sites": [["Y", "4i", 0.1674, 0, 0.582], ["Y", "4i", 0.1699, 0, 0.0929], ["Y", "4i", 0.496, 0, 0.738], ["Si", "4i", 0.3337, 0, 0.667], ["Se", "2a", 0, 0, 0], ["S", "2c", 0, 0, 0.5], ["S", "4i", 0.3362, 0, 0.1637]], "relaxed_in": "r²SCAN", "starting_structure": "a calculated one from the Alexandria database"}, "values": {"mean_charges_e": {"Y": 1.76, "Si": -2.12, "Se": -1.52, "S": -1.59}, "charges_of_unlike_sites_e": {"S1": -1.63, "S2": -1.57}, "mean_basin_volumes_Å3": {"Y": 15.7, "Si": 32.9, "Se": 31.1, "S": 28.7}}, "ground_state": {"method": "r²SCAN", "program": "our DFT code", "energy_above_hull_meV_per_atom": 29, "magnetic_order": "none"}, "run_times": {"this_property": ["Our DFT code, r²SCAN single point with Bader charges (12 atoms, 288 k-points): 14 s on 16 vCPUs (AMD EPYC)."]}}